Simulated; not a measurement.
{"material": "amorphous Zr₄₄Hf₃₇Ta₁₉ oxide", "nominal_atomic_percent": {"Hf": 11.95, "O": 67.69, "Ta": 6.14, "Zr": 14.22}, "how_its_cells_were_made": "The learned potential PET-MAD-S 1.6 cooled 6 melts of about 100 atoms (starting temperature 4000 to 4500 K) at 89 to 290 K/ps, with its pressure corrected to DFT's, to 45% of their starting temperature, and then to 300 K in a few ps. VASP, in r²SCAN+rVV10 without spin, then relaxed each glass's atoms and volume at 0 K. Springs kept the hot anions from pairing. So fast a quench leaves more disorder than a real glass has, and the composition may really crystallise or unmix.", "cell": "Number 6 of 6. One cell's values scatter about the glass's.", "atoms_in_the_cell": {"Hf": 12, "O": 67, "Ta": 6, "Zr": 14}, "structure": {"method": "A learned potential's quench, last relaxed in r²SCAN+rVV10 by our DFT code.", "cubic_cell_side_angstrom": 10.795, "positions_angstrom": {"Hf": [[4.74, 6.69, 1.12], [6.74, 9.74, 7.65], [7.53, 1.3, 1.61], [3.4, 6.2, 4.15], [3.17, 10.15, 7.22], [0.57, 7.84, 5.16], [4.26, 4.51, 8.78], [0.23, 9.57, 8.82], [1.46, 4.52, 6.54], [10.45, 4.78, 9.12], [2.41, 7.13, 9.41], [10.38, 6.89, 0.74]], "O": [[7.64, 6.32, 6.56], [8.25, 8.89, 6.57], [9.15, 0.83, 0.51], [7.0, 2.11, 10.67], [4.8, 4.58, 4.44], [4.08, 10.25, 3.17], [4.17, 6.61, 8.33], [7.35, 8.27, 3.92], [0.99, 4.09, 2.44], [8.71, 2.83, 7.37], [1.42, 9.73, 5.72], [5.63, 4.89, 7.24], [3.49, 5.62, 10.5], [1.51, 0.53, 7.92], [7.51, 3.29, 4.95], [0.71, 5.32, 10.76], [0.47, 3.26, 8.05], [7.57, 3.18, 2.17], [8.78, 5.75, 1.44], [10.44, 1.76, 3.03], [8.89, 8.31, 1.15], [9.01, 3.71, 10.03], [4.76, 7.47, 2.99], [5.32, 2.2, 3.58], [9.94, 8.85, 4.13], [0.91, 10.62, 10.41], [9.9, 0.58, 8.49], [6.67, 10.68, 5.73], [5.97, 8.63, 1.11], [4.91, 9.08, 7.23], [2.98, 3.21, 9.74], [3.87, 0.17, 8.98], [1.49, 2.15, 5.71], [3.15, 5.71, 2.17], [2.39, 4.16, 4.61], [3.21, 3.75, 7.05], [1.57, 5.63, 8.31], [3.47, 0.4, 5.5], [2.15, 8.73, 8.2], [1.84, 6.32, 5.62], [3.91, 3.08, 1.46], [1.16, 2.29, 0.5], [7.62, 5.5, 3.95], [9.91, 5.53, 7.3], [5.84, 5.0, 1.89], [9.05, 8.91, 9.04], [9.14, 6.46, 9.52], [0.09, 7.04, 2.56], [5.27, 2.26, 6.5], [2.52, 1.65, 3.41], [2.37, 8.21, 3.98], [10.62, 8.1, 7.13], [7.13, 0.88, 8.13], [10.52, 3.77, 5.24], [6.93, 7.7, 8.37], [9.82, 6.4, 4.9], [6.51, 6.45, 10.78], [3.27, 0.57, 0.65], [3.7, 8.23, 10.75], [6.46, 9.81, 9.75], [1.14, 10.32, 2.68], [0.68, 7.97, 10.14], [9.23, 0.87, 5.63], [7.55, 10.7, 3.09], [4.71, 6.99, 5.51], [5.65, 0.4, 1.44], [5.87, 4.18, 9.79]], "Ta": [[6.35, 4.11, 3.51], [5.62, 6.7, 7.07], [8.93, 7.33, 7.69], [2.36, 10.13, 4.06], [4.1, 1.46, 2.24], [0.85, 2.95, 3.85]], "Zr": [[7.29, 4.47, 0.36], [8.45, 1.82, 9.34], [2.31, 4.24, 0.87], [8.73, 4.81, 5.66], [0.23, 0.74, 1.32], [5.88, 9.24, 2.99], [4.68, 10.01, 10.67], [7.15, 1.78, 6.28], [3.72, 2.57, 5.37], [10.62, 1.67, 6.89], [8.47, 9.98, 4.79], [2.25, 1.36, 9.73], [7.54, 8.14, 10.46], [8.86, 7.04, 3.19]]}}, "density": {"method": "The volume that VASP's r²SCAN+rVV10 gave after the learned potential's quench.", "known_error": "It was 4% from the measured density (root mean square) in 45 oxide glasses and dense films.", "g_per_cm3": 7.36}, "thermal_conductivity": {"method": "Calculated by the harmonic theory of Allen and Feldman, in r²SCAN+rVV10 without spin, by our plane-wave PAW DFT code. That relaxed the cell's atoms again at its volume, to 0.003 eV/Å, and found its force constants by perturbation theory, at 500 eV and Γ. They were interpolated to 4×4×4 wavevectors, with the long-ranged forces of the Born charges. A mode's diffusivity sums its couplings to the others by the heat flux, and we gave that sum's delta function a Gaussian's standard deviation of 1.1 meV, which is four spacings of the lower half of the modes. The modes have Bose–Einstein statistics, and the structure is frozen at every temperature. Anharmonicity, the long free paths of sound waves, any electrons' heat and a film's interfaces are left out.", "known_error": "It usually reads low, and it failed its check on films. For about 55 bulk oxide glasses at room temperature, it gave a median 0.8 of the measured value, and 0.65 to 1.1 for eight in ten. About a quarter of those were measured as diffusivities, which we multiplied by our own heat capacities. For 19 oxide and nitride films the median was 0.8 too, but that range was 0.5 to 1.6, and it predicted the changes between one laboratory's films no better than assuming none. In–Zn and In–Ga–Zn oxides read 0.45 to 0.75, and no oxide of Hf or Zr could be checked. Other temperatures are nearly unchecked, and the cold values can be much lower still, as Si₃N₄'s was at 100 K.", "at_300_k_w_per_m_k": 0.866, "along_x_y_and_z_at_300_k_w_per_m_k": [0.82, 0.908, 0.869], "by_temperature_w_per_m_k": {"100 K": 0.421, "150 K": 0.589, "200 K": 0.713, "250 K": 0.802, "300 K": 0.866, "400 K": 0.945, "500 K": 0.99, "600 K": 1.02}}, "dielectric_response": {"method": "Perturbation theory in r²SCAN+rVV10 by our DFT code, on a shifted 2×2×2 mesh, with the ions' part from the harmonic modes at Γ. One soft mode can dominate that part in a cell.", "known_error": "These weren't themselves checked against measurements. In 356 oxide cells both constants were a median 2% above those of a method in VASP, whose static constant erred by about 25% against measured oxides. That one was 1.6 to 1.8 times too high for five of nine films with much La or Zr, and only 0.4 to 0.6 of the four highest measured constants, those of Nb₂O₅, SrTa₂O₆, LaLuO₃ and a bismuth borate.", "electronic_dielectric_constant": 4.46, "static_dielectric_constant": 19.2, "mean_born_charges_e": {"Hf": 5.15, "O": -2.51, "Ta": 5.73, "Zr": 5.16}}, "notes_on_the_results": {"remarks": ["1 of the 6 melts showed Bragg peaks at first, and ended amorphous only when cooled again, faster."]}, "run_times": ["r²SCAN+rVV10 relaxation, perturbation theory with a field and Allen–Feldman sums in our DFT code (99 atoms): 672 s on 16 vCPUs (AMD EPYC)."]}